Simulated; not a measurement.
{"pair": "As–I", "atomic_numbers": [33, 53], "series": ["Short-range repulsion between As and another atom", "Short-range repulsion between I and another atom"], "about": "The energy of two neutral atoms as they're pushed together, over that of the separate atoms in the same method. It sets how an ion scatters and slows in plasma etching, sputtering and implantation. Each value is that of the lowest electronic state found with the nuclei at rest. A real collision can be too fast to stay in that state, and can eject electrons, and in a solid the neighbours change the last few eV.", "method": "All-electron calculations in PySCF, spin-unrestricted, with scalar relativity (spin-free X2C), Gaussian nuclei, density fitting and no spin–orbit coupling. The basis is Dyall's uncontracted all-electron triple-zeta one, to which we added even-tempered diffuse functions, and d and f functions in its gaps. It has no counterpoise correction. Of the functionals, r²SCAN is the main one, and only ωB97M-V has a term for dispersion.", "search": "At each distance r²SCAN searched the spins and the numbers of filled σ, π, δ and φ orbitals, in the like double-zeta basis, with real orbitals and the symmetry C2v. It moved one electron at a time, tried the neighbouring distances' configurations and orbitals, and tried opposite spins on the two atoms. The other methods ranked up to twelve of its configurations within 2 eV of its lowest, in that basis. Its own lowest few and each of theirs were then run in the triple-zeta basis, where each method gives its lowest. They all start from r²SCAN's orbitals, so they can miss a state that it puts higher or lacks, as where Hartree–Fock would part the two spins further, or slide into another of the same symmetry. No solution's stability was tested, so one may be a saddle point, and too high. For each free atom, up to eight within 2 eV were run in every method. A d-block atom was also run from every high-spin filling of its s and d orbitals, and of their hybrids. Under about 100 eV, Hartree–Fock then made a like search of its own for the pair, and gives the lower of its two results. MP2 and CCSD(T) weren't run on that search's states.", "correlated_methods": "CCSD(T) is unrestricted MP2 in the triple-zeta basis, plus the difference between CCSD(T) and MP2 in the double-zeta one, without its highest empty orbitals. For the pair it's the lowest over the configurations that are lowest in r²SCAN, ωB97M-V or MP2. A run with an amplitude over 0.6 has broken down, and isn't counted, for the pair or for an atom. CCSD(T) also needs the same Hartree–Fock determinant in both bases. So under 100 eV it isn't given where a jump in the difference between their MP2 correlation energies suggests otherwise, as at about 0.2% of points. MP2 and CCSD(T) correlate the outer 32 of the 86 electrons, and are given only at distances where a gap still lies between those and the rest. In MP2 tests of four heavy pairs that freeze shallow shells, that raised the repulsion by up to 4% at 20 to 110 eV, and by up to 16% at a few eV.", "formulas": "ZBL, Kr–C and Molière aren't calculations of this pair. They're the general screened Coulomb formulas that simulators of sputtering and implantation use, with the last two on Firsov's screening length, as in SDTrimSP's manual (Mutzke et al., report IPP 2019-02).", "numerical_checks": "A sample of 89 pairs was searched again, about twice as widely. Atoms with open d shells are the hardest to search, and there is one such atom in 39 of those pairs, and two in 14. Of the sample's 1845 distances, the second search was over 0.05 eV lower at 5 (at worst by 0.08 eV, for Mg–La at 2.2 Å, or 4% of its energy of 2.11 eV), and the first at 4 (at worst by 0.12 eV, for Br–Zr at 2 Å, or 7.1% of its energy of -1.67 eV). At 24 test geometries of 12 pairs, a much finer grid, exact integrals on the same density, and dropping fewer nearly dependent functions each moved r²SCAN's repulsion by at most 0.004 eV, and at most 0.7%.", "lab_check": "This sort of pair hasn't been checked against measurements, which we have only for pairs of noble gases. Pairs of noble gases missed our check against 26 curves of 14 pairs, which were fitted to the scattering of fast beams between 1954 and 1974, and mostly come from one review (Leonas, Sov. Phys. Usp. 15, 266 (1973)). At the middles of those curves, from 0.4 to 78 eV, r²SCAN's closest approach is off by a mean 5.4% (the mark was 5%, the signed mean is +3.7% and the worst 13%), CCSD(T)'s by 5.4% and the ZBL formula's by 9.7%. In its changes between pairs, of a mean 0.61 Å, r²SCAN is off by 21% (the mark was a third), with the right sign in 219 of the 222 over 0.1 Å.", "free_atoms_in_r²SCAN": {"As": {"spin": 3, "highest_filled_level_eV": -6.31}, "I": {"spin": 1, "highest_filled_level_eV": -7.0}}, "energies_eV": [{"distance_Å": 0.3, "r²SCAN": 10342.0, "LDA": 10315.3, "PBE0": 10335.5, "ωB97M-V": 10341.6, "Hartree–Fock": 10354.9, "ZBL": 10704.0, "Kr–C": 10177.1, "Molière": 10801.1}, {"distance_Å": 0.35, "r²SCAN": 7017.4, "LDA": 6994.7, "PBE0": 7012.9, "ωB97M-V": 7018.0, "Hartree–Fock": 7032.4, "ZBL": 7171.2, "Kr–C": 6809.5, "Molière": 7560.1}, {"distance_Å": 0.4, "r²SCAN": 4927.6, "LDA": 4909.0, "PBE0": 4924.4, "ωB97M-V": 4928.7, "Hartree–Fock": 4942.9, "ZBL": 4972.6, "Kr–C": 4704.6, "Molière": 5457.0}, {"distance_Å": 0.45, "r²SCAN": 3467.5, "LDA": 3453.1, "PBE0": 3465.3, "ωB97M-V": 3468.7, "Hartree–Fock": 3477.8, "ZBL": 3544.2, "Kr–C": 3335.4, "Molière": 4026.2}, {"distance_Å": 0.5, "r²SCAN": 2511.0, "LDA": 2498.7, "PBE0": 2509.3, "ωB97M-V": 2512.2, "Hartree–Fock": 2521.4, "ZBL": 2583.4, "Kr–C": 2416.0, "Molière": 3018.8}, {"distance_Å": 0.6, "r²SCAN": 1423.1, "LDA": 1413.8, "PBE0": 1422.1, "ωB97M-V": 1424.5, "Hartree–Fock": 1432.6, "ZBL": 1446.3, "Kr–C": 1334.6, "Molière": 1756.0}, {"distance_Å": 0.7, "r²SCAN": 855.6, "LDA": 848.3, "PBE0": 855.0, "ωB97M-V": 857.1, "Hartree–Fock": 864.5, "ZBL": 853.3, "Kr–C": 777.2, "Molière": 1054.1}, {"distance_Å": 0.8, "r²SCAN": 520.9, "LDA": 515.1, "PBE0": 520.7, "ωB97M-V": 522.3, "Hartree–Fock": 528.4, "MP2": 522.1, "CCSD(T)": 523.3, "ZBL": 523.5, "Kr–C": 470.5, "Molière": 646.7}, {"distance_Å": 0.9, "r²SCAN": 320.7, "LDA": 316.2, "PBE0": 320.6, "ωB97M-V": 321.8, "Hartree–Fock": 326.3, "MP2": 320.9, "CCSD(T)": 321.9, "ZBL": 331.1, "Kr–C": 293.1, "Molière": 403.2}, {"distance_Å": 1.0, "r²SCAN": 203.5, "LDA": 199.9, "PBE0": 203.5, "ωB97M-V": 204.5, "Hartree–Fock": 208.0, "MP2": 203.3, "CCSD(T)": 204.2, "ZBL": 214.8, "Kr–C": 186.6, "Molière": 254.5}, {"distance_Å": 1.1, "r²SCAN": 133.3, "LDA": 130.3, "PBE0": 133.4, "ωB97M-V": 134.1, "Hartree–Fock": 137.2, "MP2": 133.0, "CCSD(T)": 133.8, "ZBL": 142.5, "Kr–C": 120.7, "Molière": 162.3}, {"distance_Å": 1.2, "r²SCAN": 89.16, "LDA": 86.57, "PBE0": 89.21, "ωB97M-V": 89.79, "Hartree–Fock": 92.75, "MP2": 88.8, "CCSD(T)": 89.57, "ZBL": 96.35, "Kr–C": 79.01, "Molière": 104.4}, {"distance_Å": 1.3, "r²SCAN": 60.02, "LDA": 57.72, "PBE0": 60.06, "ωB97M-V": 60.54, "Hartree–Fock": 63.36, "MP2": 59.69, "CCSD(T)": 60.41, "ZBL": 66.32, "Kr–C": 52.24, "Molière": 67.6}, {"distance_Å": 1.4, "r²SCAN": 40.12, "LDA": 38.08, "PBE0": 40.16, "ωB97M-V": 40.55, "Hartree–Fock": 43.21, "MP2": 39.85, "CCSD(T)": 40.51, "ZBL": 46.4, "Kr–C": 34.81, "Molière": 44.04}, {"distance_Å": 1.5, "r²SCAN": 26.32, "LDA": 24.51, "PBE0": 26.34, "ωB97M-V": 26.67, "Hartree–Fock": 29.16, "MP2": 26.12, "CCSD(T)": 26.7, "ZBL": 32.95, "Kr–C": 23.34, "Molière": 28.83}, {"distance_Å": 1.6, "r²SCAN": 16.7, "LDA": 15.11, "PBE0": 16.73, "ωB97M-V": 17.02, "Hartree–Fock": 19.31, "MP2": 16.59, "CCSD(T)": 17.09, "ZBL": 23.71, "Kr–C": 15.73, "Molière": 18.96}, {"distance_Å": 1.8, "r²SCAN": 5.483, "LDA": 4.23, "PBE0": 5.527, "ωB97M-V": 5.755, "Hartree–Fock": 7.711, "MP2": 5.532, "CCSD(T)": 5.888, "ZBL": 12.73, "Kr–C": 7.237, "Molière": 8.296}, {"distance_Å": 2.0, "r²SCAN": 0.35, "LDA": -0.683, "PBE0": 0.404, "ωB97M-V": 0.605, "Hartree–Fock": 2.303, "MP2": 0.525, "CCSD(T)": 0.762, "ZBL": 7.105, "Kr–C": 3.375, "Molière": 3.675}, {"distance_Å": 2.2, "r²SCAN": -1.784, "LDA": -2.678, "PBE0": -1.724, "ωB97M-V": -1.536, "Hartree–Fock": -0.028, "MP2": -1.52, "CCSD(T)": -1.373, "ZBL": 4.09, "Kr–C": 1.59, "Molière": 1.644}, {"distance_Å": 2.4, "r²SCAN": -2.463, "LDA": -3.267, "PBE0": -2.399, "ωB97M-V": -2.214, "Hartree–Fock": -0.846, "MP2": -2.143, "CCSD(T)": -2.065, "ZBL": 2.411, "Kr–C": 0.755, "Molière": 0.742}], "closest_approach": {"about": "The turning point of a head-on collision with that energy in the centre-of-mass frame, by interpolating each method's energies.", "values": [{"energy_eV": 1, "distance_Å": {"r²SCAN": 1.962, "LDA": 1.91, "PBE0": 1.965, "ωB97M-V": 1.976, "Hartree–Fock": 2.088, "MP2": 1.971, "CCSD(T)": 1.985, "ZBL": 2.748, "Kr–C": 2.324, "Molière": 2.325}, "formulas'_errors_in_%_of_r²SCAN's_distance": {"ZBL": 40.0, "Kr–C": 18.5, "Molière": 18.5}, "of_the_methods_but_Hartree–Fock": {"spread_in_%_of_r²SCAN's_distance": 3.8, "against_ZBL": "all stop the atoms closer together"}}, {"energy_eV": 3, "distance_Å": {"r²SCAN": 1.877, "LDA": 1.837, "PBE0": 1.878, "ωB97M-V": 1.886, "Hartree–Fock": 1.963, "MP2": 1.88, "CCSD(T)": 1.892, "ZBL": 2.316, "Kr–C": 2.031, "Molière": 2.05}, "formulas'_errors_in_%_of_r²SCAN's_distance": {"ZBL": 23.4, "Kr–C": 8.2, "Molière": 9.3}, "of_the_methods_but_Hartree–Fock": {"spread_in_%_of_r²SCAN's_distance": 2.9, "against_ZBL": "all stop the atoms closer together"}}, {"energy_eV": 10, "distance_Å": {"r²SCAN": 1.7, "LDA": 1.675, "PBE0": 1.701, "ωB97M-V": 1.705, "Hartree–Fock": 1.747, "MP2": 1.7, "CCSD(T)": 1.708, "ZBL": 1.881, "Kr–C": 1.716, "Molière": 1.755}, "formulas'_errors_in_%_of_r²SCAN's_distance": {"ZBL": 10.7, "Kr–C": 0.9, "Molière": 3.2}, "of_the_methods_but_Hartree–Fock": {"spread_in_%_of_r²SCAN's_distance": 1.9, "against_ZBL": "all stop the atoms closer together"}}, {"energy_eV": 30, "distance_Å": {"r²SCAN": 1.47, "LDA": 1.455, "PBE0": 1.47, "ωB97M-V": 1.472, "Hartree–Fock": 1.493, "MP2": 1.468, "CCSD(T)": 1.473, "ZBL": 1.528, "Kr–C": 1.437, "Molière": 1.491}, "formulas'_errors_in_%_of_r²SCAN's_distance": {"ZBL": 4.0, "Kr–C": -2.2, "Molière": 1.4}, "of_the_methods_but_Hartree–Fock": {"spread_in_%_of_r²SCAN's_distance": 1.2, "against_ZBL": "all stop the atoms closer together"}}, {"energy_eV": 100, "distance_Å": {"r²SCAN": 1.171, "LDA": 1.164, "PBE0": 1.171, "ωB97M-V": 1.173, "Hartree–Fock": 1.181, "MP2": 1.17, "CCSD(T)": 1.172, "ZBL": 1.19, "Kr–C": 1.144, "Molière": 1.21}, "formulas'_errors_in_%_of_r²SCAN's_distance": {"ZBL": 1.6, "Kr–C": -2.3, "Molière": 3.3}, "of_the_methods_but_Hartree–Fock": {"spread_in_%_of_r²SCAN's_distance": 0.7, "against_ZBL": "all stop the atoms closer together"}}, {"energy_eV": 300, "distance_Å": {"r²SCAN": 0.914, "LDA": 0.911, "PBE0": 0.914, "ωB97M-V": 0.915, "Hartree–Fock": 0.918, "MP2": 0.914, "CCSD(T)": 0.915, "ZBL": 0.922, "Kr–C": 0.895, "Molière": 0.964}, "formulas'_errors_in_%_of_r²SCAN's_distance": {"ZBL": 0.9, "Kr–C": -2.1, "Molière": 5.4}, "of_the_methods_but_Hartree–Fock": {"spread_in_%_of_r²SCAN's_distance": 0.4, "against_ZBL": "all stop the atoms closer together"}}, {"energy_eV": 1000, "distance_Å": {"r²SCAN": 0.669, "LDA": 0.667, "PBE0": 0.669, "ωB97M-V": 0.669, "Hartree–Fock": 0.671, "ZBL": 0.669, "Kr–C": 0.652, "Molière": 0.711}, "formulas'_errors_in_%_of_r²SCAN's_distance": {"ZBL": 0.0, "Kr–C": -2.5, "Molière": 6.3}, "of_the_methods_but_Hartree–Fock": {"spread_in_%_of_r²SCAN's_distance": 0.3, "against_ZBL": "they disagree on the sign"}}, {"energy_eV": 3000, "distance_Å": {"r²SCAN": 0.4719, "LDA": 0.4712, "PBE0": 0.4718, "ωB97M-V": 0.472, "Hartree–Fock": 0.4724, "ZBL": 0.476, "Kr–C": 0.4661, "Molière": 0.501}, "formulas'_errors_in_%_of_r²SCAN's_distance": {"ZBL": 0.9, "Kr–C": -1.2, "Molière": 6.2}, "of_the_methods_but_Hartree–Fock": {"spread_in_%_of_r²SCAN's_distance": 0.2, "against_ZBL": "all stop the atoms closer together"}}]}, "momentum_transfer_cross_section": {"about": "The classical scattering integral of 1 − cos θ over the impact area, at that energy in the centre-of-mass frame, by our own quadrature. A calculated curve counts only where it's positive, so the pair's attraction is left out. The nuclear stopping is the energy that the moving atom loses to one at rest, integrated over the impact area, and so is that area times half its loss in a head-on collision. It's for the elements' mean masses, and leaves out electronic stopping.", "values": [{"energy_eV": 100, "area_Å²": {"r²SCAN": 5.04, "LDA": 4.98, "PBE0": 5.04, "ωB97M-V": 5.06, "Hartree–Fock": 5.13, "MP2": 5.03, "CCSD(T)": 5.05, "ZBL": 5.17, "Kr–C": 4.73, "Molière": 5.21}, "formulas'_errors_in_%_of_r²SCAN's_area": {"ZBL": 2.5, "Kr–C": -6.2, "Molière": 3.4}, "nuclear_stopping": {"As on I": {"energy_in_the_laboratory_eV": 159, "eV_Å²": {"r²SCAN": 374.0, "ZBL": 384.0}}, "I on As": {"energy_in_the_laboratory_eV": 269, "eV_Å²": {"r²SCAN": 634.0, "ZBL": 650.0}}}}, {"energy_eV": 300, "area_Å²": {"r²SCAN": 3.12, "LDA": 3.1, "PBE0": 3.12, "ωB97M-V": 3.13, "Hartree–Fock": 3.15, "MP2": 3.12, "CCSD(T)": 3.13, "ZBL": 3.17, "Kr–C": 2.98, "Molière": 3.41}, "formulas'_errors_in_%_of_r²SCAN's_area": {"ZBL": 1.6, "Kr–C": -4.6, "Molière": 9.1}, "nuclear_stopping": {"As on I": {"energy_in_the_laboratory_eV": 477, "eV_Å²": {"r²SCAN": 696.0, "ZBL": 707.0}}, "I on As": {"energy_in_the_laboratory_eV": 808, "eV_Å²": {"r²SCAN": 1180.0, "ZBL": 1200.0}}}}, {"energy_eV": 1000, "area_Å²": {"r²SCAN": 1.73, "LDA": 1.72, "PBE0": 1.73, "ωB97M-V": 1.73, "Hartree–Fock": 1.74, "ZBL": 1.73, "Kr–C": 1.64, "Molière": 1.94}, "formulas'_errors_in_%_of_r²SCAN's_area": {"ZBL": -0.1, "Kr–C": -5.1, "Molière": 12.1}, "nuclear_stopping": {"As on I": {"energy_in_the_laboratory_eV": 1590, "eV_Å²": {"r²SCAN": 1290.0, "ZBL": 1280.0}}, "I on As": {"energy_in_the_laboratory_eV": 2694, "eV_Å²": {"r²SCAN": 2180.0, "ZBL": 2180.0}}}}, {"energy_eV": 3000, "area_Å²": {"r²SCAN": 0.903, "LDA": 0.9, "PBE0": 0.903, "ωB97M-V": 0.904, "Hartree–Fock": 0.906, "ZBL": 0.913, "Kr–C": 0.873, "Molière": 1.03}, "formulas'_errors_in_%_of_r²SCAN's_area": {"ZBL": 1.1, "Kr–C": -3.3, "Molière": 13.9}, "nuclear_stopping": {"As on I": {"energy_in_the_laboratory_eV": 4771, "eV_Å²": {"r²SCAN": 2010.0, "ZBL": 2030.0}}, "I on As": {"energy_in_the_laboratory_eV": 8081, "eV_Å²": {"r²SCAN": 3410.0, "ZBL": 3440.0}}}}]}, "electronic_states": {"about": "In r²SCAN. The screening is the energy as a share of the bare nuclei's repulsion. The spin is the excess of electrons with one spin over those with the other, or 2S. Where S² is well over S(S + 1), the determinant mixes several spin states, and its spin needn't be the true ground state's. Other methods' spins are given where their lowest configuration's differs. A dipole is positive if the second atom's end is. The next configuration's energy is over the lowest's, and is given only where one that was run lies within 1 eV. It has to differ in its numbers of σ, π, δ or φ electrons, or of doubly filled orbitals.", "values": [{"distance_Å": 0.3, "screening": 0.123, "electrons": "32 σ, 37 π, 13 δ, 4 φ", "spin": 2, "S²": 2.03, "highest_filled_level_eV": -2.97, "dipole_D": -2.56, "next_configuration_eV": 0.66, "starts_tried": 18}, {"distance_Å": 0.35, "screening": 0.0975, "electrons": "32 σ, 36 π, 14 δ, 4 φ", "spin": 0, "S²": 1.0, "highest_filled_level_eV": -1.97, "dipole_D": 0.0, "spin_in_other_methods": {"LDA": 2, "PBE0": 2, "ωB97M-V": 2, "Hartree–Fock": 2}, "next_configuration_eV": 0.59, "starts_tried": 16}, {"distance_Å": 0.4, "screening": 0.0783, "electrons": "32 σ, 36 π, 14 δ, 4 φ", "spin": 0, "S²": 1.0, "highest_filled_level_eV": -1.38, "dipole_D": 0.5, "spin_in_other_methods": {"LDA": 2, "PBE0": 2, "ωB97M-V": 2, "Hartree–Fock": 2}, "next_configuration_eV": 0.56, "starts_tried": 26}, {"distance_Å": 0.45, "screening": 0.062, "electrons": "34 σ, 36 π, 13 δ, 3 φ", "spin": 2, "S²": 2.0, "highest_filled_level_eV": -3.16, "dipole_D": -2.26, "spin_in_other_methods": {"PBE0": 4, "Hartree–Fock": 4}, "next_configuration_eV": 0.37, "starts_tried": 26}, {"distance_Å": 0.5, "screening": 0.0499, "electrons": "34 σ, 36 π, 14 δ, 2 φ", "spin": 4, "S²": 6.01, "highest_filled_level_eV": -2.43, "dipole_D": -3.12, "next_configuration_eV": 0.7, "starts_tried": 32}, {"distance_Å": 0.6, "screening": 0.0339, "electrons": "35 σ, 37 π, 14 δ", "spin": 4, "S²": 6.01, "highest_filled_level_eV": -3.22, "dipole_D": 0.19, "spin_in_other_methods": {"LDA": 2, "ωB97M-V": 2}, "next_configuration_eV": 0.2, "starts_tried": 25}, {"distance_Å": 0.7, "screening": 0.0238, "electrons": "36 σ, 38 π, 12 δ", "spin": 2, "S²": 2.02, "highest_filled_level_eV": -3.19, "dipole_D": -0.49, "next_configuration_eV": 0.49, "starts_tried": 25}, {"distance_Å": 0.8, "screening": 0.0165, "electrons": "36 σ, 38 π, 12 δ", "spin": 2, "S²": 2.02, "highest_filled_level_eV": -3.21, "dipole_D": -0.32, "starts_tried": 19}, {"distance_Å": 0.9, "screening": 0.0115, "electrons": "36 σ, 38 π, 12 δ", "spin": 2, "S²": 2.02, "highest_filled_level_eV": -3.25, "dipole_D": 0.37, "starts_tried": 17}, {"distance_Å": 1.0, "screening": 0.00808, "electrons": "36 σ, 38 π, 12 δ", "spin": 2, "S²": 2.01, "highest_filled_level_eV": -3.37, "dipole_D": 0.88, "starts_tried": 17}, {"distance_Å": 1.1, "screening": 0.00582, "electrons": "36 σ, 38 π, 12 δ", "spin": 2, "S²": 2.01, "highest_filled_level_eV": -3.51, "dipole_D": 1.17, "starts_tried": 16}, {"distance_Å": 1.2, "screening": 0.00425, "electrons": "36 σ, 38 π, 12 δ", "spin": 2, "S²": 2.01, "highest_filled_level_eV": -3.64, "dipole_D": 1.33, "starts_tried": 12}, {"distance_Å": 1.3, "screening": 0.0031, "electrons": "36 σ, 38 π, 12 δ", "spin": 2, "S²": 2.01, "highest_filled_level_eV": -3.77, "dipole_D": 1.45, "starts_tried": 10}, {"distance_Å": 1.4, "screening": 0.00223, "electrons": "36 σ, 38 π, 12 δ", "spin": 2, "S²": 2.01, "highest_filled_level_eV": -3.89, "dipole_D": 1.56, "starts_tried": 10}, {"distance_Å": 1.5, "screening": 0.00157, "electrons": "36 σ, 38 π, 12 δ", "spin": 2, "S²": 2.01, "highest_filled_level_eV": -4.02, "dipole_D": 1.64, "starts_tried": 10}, {"distance_Å": 1.6, "screening": 0.00106, "electrons": "36 σ, 38 π, 12 δ", "spin": 2, "S²": 2.01, "highest_filled_level_eV": -4.17, "dipole_D": 1.68, "starts_tried": 8}, {"distance_Å": 1.8, "screening": 0.000392, "electrons": "36 σ, 38 π, 12 δ", "spin": 2, "S²": 2.01, "highest_filled_level_eV": -4.51, "dipole_D": 1.55, "starts_tried": 8}, {"distance_Å": 2.0, "screening": 2.78e-05, "electrons": "36 σ, 38 π, 12 δ", "spin": 2, "S²": 2.01, "highest_filled_level_eV": -4.88, "dipole_D": 1.15, "starts_tried": 8}, {"distance_Å": 2.2, "screening": -0.000156, "electrons": "36 σ, 38 π, 12 δ", "spin": 2, "S²": 2.01, "highest_filled_level_eV": -5.26, "dipole_D": 0.54, "starts_tried": 8}, {"distance_Å": 2.4, "screening": -0.000235, "electrons": "36 σ, 38 π, 12 δ", "spin": 2, "S²": 2.01, "highest_filled_level_eV": -5.62, "dipole_D": -0.19, "starts_tried": 11}]}, "convergence_with_the_basis": [{"distance_Å": 0.45, "r²SCAN_eV": {"double_zeta": 3508.9, "triple_zeta": 3467.5, "quadruple_zeta": 3458.0}, "triple_over_quadruple_in_%": 0.3}, {"distance_Å": 0.9, "r²SCAN_eV": {"double_zeta": 323.7, "triple_zeta": 320.7, "quadruple_zeta": 319.9}, "triple_over_quadruple_in_%": 0.2}, {"distance_Å": 1.5, "r²SCAN_eV": {"double_zeta": 26.5, "triple_zeta": 26.32, "quadruple_zeta": 26.22}, "triple_over_quadruple_in_%": 0.4}, {"distance_Å": 1.8, "r²SCAN_eV": {"double_zeta": 5.557, "triple_zeta": 5.483, "quadruple_zeta": 5.447}, "triple_over_quadruple_in_%": 0.7}], "against_VASP": {"about": "How close VASP's PAW files can come. These are other runs than those above: r²SCAN without spin and with Fermi smearing of 0.3 eV, for the pair and its atoms, so that both codes treat spin and occupations alike. The values are free energies. VASP had its PBE-made files, a cubic box of 11 Å and the stated cutoff. Its error is against PySCF with all electrons, and includes those of its frozen cores, its overlapping spheres, its cutoff and its box, and that of PySCF's basis. The box's reached 3.5% in tests with Cs, at 3 eV. VASP's error is given as a percentage only where the all-electron repulsion is over 3 eV. A null is a run that didn't converge or finish, as VASP's may not where its spheres overlap far.", "values": [{"distance_Å": 1.0, "all_electrons_eV": 202.9, "VASP_eV": {"As and I at 400 eV": 169.2, "As_d and I at 400 eV": 144.2, "As_sv_GW and I_sv_GW at 900 eV": 198.7}, "error_in_%": {"As and I at 400 eV": -16.6, "As_d and I at 400 eV": -29.0, "As_sv_GW and I_sv_GW at 900 eV": -2.1}}, {"distance_Å": 1.1, "all_electrons_eV": 132.7, "VASP_eV": {"As and I at 400 eV": 126.4, "As_d and I at 400 eV": 105.1, "As_sv_GW and I_sv_GW at 900 eV": 129.6}, "error_in_%": {"As and I at 400 eV": -4.7, "As_d and I at 400 eV": -20.8, "As_sv_GW and I_sv_GW at 900 eV": -2.3}}, {"distance_Å": 1.2, "all_electrons_eV": 88.54, "VASP_eV": {"As and I at 400 eV": 91.77, "As_d and I at 400 eV": 77.15, "As_sv_GW and I_sv_GW at 900 eV": 87.92}, "error_in_%": {"As and I at 400 eV": 3.6, "As_d and I at 400 eV": -12.9, "As_sv_GW and I_sv_GW at 900 eV": -0.7}}, {"distance_Å": 1.3, "all_electrons_eV": 59.39, "VASP_eV": {"As and I at 400 eV": 64.12, "As_d and I at 400 eV": 55.67, "As_sv_GW and I_sv_GW at 900 eV": 59.69}, "error_in_%": {"As and I at 400 eV": 8.0, "As_d and I at 400 eV": -6.3, "As_sv_GW and I_sv_GW at 900 eV": 0.5}}, {"distance_Å": 1.4, "all_electrons_eV": 39.49, "VASP_eV": {"As and I at 400 eV": 42.94, "As_d and I at 400 eV": 38.92, "As_sv_GW and I_sv_GW at 900 eV": 39.75}, "error_in_%": {"As and I at 400 eV": 8.7, "As_d and I at 400 eV": -1.5, "As_sv_GW and I_sv_GW at 900 eV": 0.6}}, {"distance_Å": 1.5, "all_electrons_eV": 25.68, "VASP_eV": {"As and I at 400 eV": 27.59, "As_d and I at 400 eV": 26.1, "As_sv_GW and I_sv_GW at 900 eV": 25.75}, "error_in_%": {"As and I at 400 eV": 7.4, "As_d and I at 400 eV": 1.6, "As_sv_GW and I_sv_GW at 900 eV": 0.3}}, {"distance_Å": 1.6, "all_electrons_eV": 16.07, "VASP_eV": {"As and I at 400 eV": 16.97, "As_d and I at 400 eV": 16.57, "As_sv_GW and I_sv_GW at 900 eV": 16.06}, "error_in_%": {"As and I at 400 eV": 5.6, "As_d and I at 400 eV": 3.1, "As_sv_GW and I_sv_GW at 900 eV": -0.1}}, {"distance_Å": 1.8, "all_electrons_eV": 4.871, "VASP_eV": {"As and I at 400 eV": 5.024, "As_d and I at 400 eV": 4.994, "As_sv_GW and I_sv_GW at 900 eV": 4.85}, "error_in_%": {"As and I at 400 eV": 3.1, "As_d and I at 400 eV": 2.5, "As_sv_GW and I_sv_GW at 900 eV": -0.4}}, {"distance_Å": 2.0, "all_electrons_eV": -0.22, "VASP_eV": {"As and I at 400 eV": -0.209, "As_d and I at 400 eV": -0.242, "As_sv_GW and I_sv_GW at 900 eV": -0.229}}, {"distance_Å": 2.2, "all_electrons_eV": -2.297, "VASP_eV": {"As and I at 400 eV": -2.313, "As_d and I at 400 eV": -2.321, "As_sv_GW and I_sv_GW at 900 eV": -2.302}}]}, "run_times": ["a free atom's levels in PySCF, in r²SCAN and then Hartree–Fock, to choose its frozen core, 2 runs (1 atoms): 3 to 10 s each on 16 vCPUs (AMD EPYC, Intel Xeon).", "all-electron runs of a free atom in PySCF: a search of its configurations in r²SCAN, and then LDA, PBE0, ωB97M-V, Hartree–Fock, MP2 and CCSD(T), 2 runs (1 atoms): 27 to 57 s each on 16 vCPUs (AMD EPYC, Intel Xeon).", "all-electron runs of the pair at each distance in PySCF: a search of its configurations in r²SCAN, and then LDA, PBE0, ωB97M-V, Hartree–Fock, MP2 and CCSD(T) (2 atoms): 4,731 s on 32 vCPUs (AMD EPYC).", "a search of the pair's configurations, in all-electron Hartree–Fock in PySCF (2 atoms): 875 s on 16 vCPUs (AMD EPYC).", "all-electron r²SCAN single points without spin in PySCF, of the pair and its atoms (2 atoms): 130 s on 16 vCPUs (Intel Xeon)."]}